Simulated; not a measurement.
{"property": "XPS core-level shifts at a defect", "host": "zinc-blende GaAs", "formula": "GaAs", "space_group": "F-43m", "defect": "Os on a site of Ga", "symbol": "Os_Ga(+1)", "charge": 1, "series": ["Core-level shifts of the host's atoms around a guest on a site of Ga in zinc-blende GaAs"], "method": "Every value is calculated by DFT, and not measured, in the plane-wave PAW program VASP 6.6.1. The cell has 216 sites, on a lattice from r²SCAN in our DFT code, with one mean-value k-point, a cutoff of 410 eV, a finer grid for the density than usual and the PAW files As_GW, Ga_GW and Os_pv. The Ga that gets a hole has Ga_d_GW instead, whose d shell is in the valence, both with the hole and without, but not in the relaxation or the table of atoms. The start is the lowest state of this charge in an earlier search of many sites, shapes and spins, in r²SCAN and HSE06. Its relaxation is in the meta-GGA r²SCAN, as a closed shell. That state's bonds, charges and core levels are used to choose at most three atoms, within 5.5 Å of the defect. On that structure, r²SCAN, the screened hybrid HSE06 and the GGA PBEsol give each one's binding energy as the difference of two total energies (ΔSCF), without and with a whole core hole. Its electron leaves the cell, the valence electrons relax, and the atoms and the other core electrons are held. The hole has no spin, and there is no spin–orbit coupling. Such an energy holds a constant of the PAW file, so only its shift is given, from a reference in the same supercell. Our own code aligns each cell with the perfect one by its far atoms' core levels, and takes out the potential of a charged defect's images, as Kumagai and Oba's point charges (Phys. Rev. B 89, 195205) in the crystal's calculated static permittivity. Bader charges are from critic2, with the smooth valence density summed in the whole density's basins, so they can differ from all-electron ones. The warm-ups start from neutral atoms' density, which in a charged cell draws a harmless warning from VASP's mixer (BRMIX).", "definitions": "A positive shift is to a higher binding energy. It's that between two peaks of one sample, with one Fermi level, in the limit of few defects. A defect that moves the Fermi level also moves all the peaks together, which isn't counted. A charged defect's own potential is counted, with no screening by free carriers or by a nearby defect of the other sign. The initial-state part is from the Kohn–Sham core level in the ground state, and the screening part is the rest, which is negative where the electrons screen the hole better than at the reference. The final state is the one that an SCF with a closed shell reached, and there are no satellites, widths or intensities. Few atoms lie beside a dilute defect, so a shift doesn't show that its peak could be seen. A small v is a vacancy.", "lab_check": "This method missed its lab check, whose mark was a mean miss of 25%. On 36 shifts of a host's atom with one or two known bonds changed, r²SCAN's mean miss was 0.63 eV, or 56% of the measured shifts' mean size (59% in HSE06 and 52% in PBEsol). Of the 34 that were measured at 0.3 eV or more, it gave 33 the right sign and 1 almost no shift, but it gave the smaller shift of Si–H in silicon the wrong sign. All are lines of O, C, Si, Ge or As, so no metal's line was checked, and none was measured at a lone defect in a bulk crystal. They are of the same bond at a surface, at an interface or in a film, where its strain, screening and charge differ. Our shift was too large in 13 of the 14 where our defect was charged (mostly O–H), and too small in 15 of the 22 where it was neutral. On 6 shifts between two forms of a guest, mostly in heavily doped or implanted samples, r²SCAN's mean miss was 2.55 eV (89%), with every sign right. Most of that miss is from two shifts in SiO₂ between forms of opposite charge, which it made about 2.5 times too large.", "known_error": "In our tests in r²SCAN, a cell about twice as large moved 35 shifts at 16 charged defects by a mean 0.02 eV (1.5% of their mean size) and at most 0.08, and 12 shifts at 6 neutral ones by a mean 0.04 eV (6%) and at most 0.15, at a deep defect in silicon. A cutoff of 600 eV with harder PAW files for the light elements moved 20 shifts by a mean 0.01 eV (0.7%). Like atoms' core levels in the perfect cells differ by up to 0.04 eV, and mostly by under 0.01, so a shift of under 0.1 eV means little. Searching 47 defects again, with three times the random moves, found a state that was over 0.1 eV lower at 5 of their 154 stable charges (3%), all in oxides.", "notes": ["Os's own line isn't given, as this defect is the reference for Os's other forms in this crystal.", "With one k-point, atoms that should be alike beside a deep defect in silicon can differ in their places and shifts, and the most shifted of them is the one given. This host's narrow gap probably gives it the same error.", "This PAW file for As freezes the shallow 3d shell that holds the hole, which can put its shifts off, above all beside O or F. "], "lines": [{"line": "As 3d", "atom": "As5", "which": "the As whose bonds the defect changes most, or one of several such, which is on or near a site of its own, 2.4 Å from the nearest part of the defect", "neighbours_in_r²SCAN": "1 Os at 2.37 Å and 3 Ga at 2.50 Å", "Bader_charge_in_r²SCAN_e": -0.43, "against": "the line of As in the perfect crystal", "shift_eV": {"r²SCAN": 0.37, "HSE06": 0.41, "PBEsol": 0.3}, "agreement_between_methods": "The three methods agree on the sign. They span 0.11 eV, or 31% of their mean size.", "parts_in_r²SCAN_eV": {"initial_state": 0.49, "screening": -0.12}, "alignment_and_images_included_in_r²SCAN_eV": 0.15, "reference_sites_in_r²SCAN": [{"neighbours": "4 Ga at 2.45 Å", "Bader_charge_e": -0.67}]}, {"line": "Ga 2p", "atom": "Ga7", "which": "of the Ga at and around the defect, the one with the largest initial-state shift, which is on or near a site of its own, 4.0 Å from the nearest part of the defect", "neighbours_in_r²SCAN": "4 As at 2.44 to 2.50 Å", "Bader_charge_in_r²SCAN_e": 0.65, "against": "the line of Ga in the perfect crystal", "shift_eV": {"r²SCAN": 0.15, "HSE06": 0.17, "PBEsol": 0.12}, "agreement_between_methods": "The three methods agree on the sign. They span 0.05 eV, or 34% of their mean size.", "parts_in_r²SCAN_eV": {"initial_state": 0.21, "screening": -0.06}, "alignment_and_images_included_in_r²SCAN_eV": 0.14, "reference_sites_in_r²SCAN": [{"neighbours": "4 As at 2.45 Å", "Bader_charge_e": 0.67}]}], "structure_in_r²SCAN": {"shape": "One Os lies on a 4-fold site of Ga, with 4 As at 2.37 Å.", "largest_force_eV_per_Å": 0.02, "triplet_above_the_closed_shell_at_this_structure_and_k_point_eV": 0.92, "nearest_and_most_shifted_atoms": {"columns": "atom, x, y and z (Å from the defect's middle), Bader charge (e), and initial-state shift (eV; As 3d and Ga 2p) from its own site in the perfect crystal, or for one of the defect's own atoms from its reference. The initial-state shifts of Ga are rough here, with the d shell frozen, which has moved them by up to 0.6 eV, or more than their size", "rows": ["Os1 0.000 0.000 0.000 -0.03 –", "As2 -1.369 1.369 -1.369 -0.43 +0.49", "As3 1.364 1.382 1.364 -0.43 +0.49", "As4 -1.382 -1.364 1.363 -0.43 +0.49", "As5 1.364 -1.364 -1.382 -0.43 +0.49", "Ga6 0.020 -2.829 2.829 +0.65 +0.22", "Ga7 2.830 -0.020 2.829 +0.65 +0.22", "Ga8 2.830 -2.830 0.020 +0.65 +0.22", "Ga9 -2.846 0.039 2.830 +0.65 +0.21", "Ga10 -0.038 -2.830 -2.846 +0.65 +0.21", "Ga11 2.830 0.039 -2.846 +0.65 +0.21", "Ga12 2.830 2.846 -0.038 +0.65 +0.21", "Ga13 -0.038 2.846 2.830 +0.65 +0.21", "Ga14 -2.846 -2.830 -0.039 +0.65 +0.21", "Ga15 0.021 2.842 -2.842 +0.65 +0.21", "Ga16 -2.842 -0.021 -2.842 +0.65 +0.21", "Ga17 -2.842 2.842 0.021 +0.65 +0.21"]}, "primitive_cell_Å": ["2.8340 -2.8341 0.0000", "-2.8340 0.0000 -2.8340", "2.8340 2.8341 0.0000"], "supercell_matrix": [[3, 6, 3], [3, 0, 3], [3, 0, -3]], "nearest_image_Å": 17}, "run_times": ["r²SCAN relaxation in VASP, with core levels and a triplet's single point (216 atoms): 997 s on 16 vCPUs (Intel Xeon).", "r²SCAN relaxation of the perfect cell in VASP, with core levels (216 atoms): 655 s on 16 vCPUs (AMD EPYC).", "r²SCAN single point in VASP, and its Bader charges in critic2, 2 runs (216 atoms): 732 to 976 s each on 16 vCPUs (AMD EPYC, Intel Xeon).", "r²SCAN single points without a core hole and with each, in VASP, from a semilocal warm-up, 4 runs (216 atoms): 730 to 1,392 s each on 16 vCPUs (AMD EPYC, Intel Xeon).", "HSE06 single point without a core hole, in VASP, from a semilocal warm-up, 4 runs (216 atoms): 1,531 to 2,761 s each on 16 vCPUs (AMD EPYC).", "HSE06 single point with a core hole, in VASP, from a semilocal warm-up, 4 runs (216 atoms): 1,613 to 2,498 s each on 16 vCPUs (AMD EPYC, Intel Xeon).", "PBEsol single points without a core hole and with each, in VASP, from a semilocal warm-up, 4 runs (216 atoms): 442 to 827 s each on 16 vCPUs (AMD EPYC).", "PBEsol single point without a core hole, in VASP, from a semilocal warm-up (216 atoms): 140 s on 16 vCPUs (Intel Xeon)."]}